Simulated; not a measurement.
{"formula": "C10H14Cu2I2N4Se2", "space_group": "P2_1/c", "property": "point defect", "of": {"defect": "H vacancy", "site": ["H", "4e", 0.4188, 0.171, 0.0765]}, "method": {"name": "HSE06 supercell at one k-point, with the atoms held where r²SCAN+rVV10 left them after a search in PBEsol, and corrected for its size", "program": "VASP 6.6.1, with our DFT code for the band gap and the permittivities, and pydefect 0.10.1 for the correction"}, "notes": ["Only the nearest neighbours are listed, so longer bonds may be left out.", "The remaining notes are on the crystal's structure and ground state.", "r²SCAN binds monovalent Cu in halides too weakly against divalent Cu and the metal, by 0.3 to 0.5 eV for each Cu atom in our tests against measurement. So it makes the real CuCl, CuBr and CuI unstable, and halides with less Cu too stable.", "r²SCAN+rVV10 puts Cu's and Ag's filled d levels too high, so such a compound's gap is typically 0.6 to 1.1 eV too narrow, and can close."], "caution": "Some of these results are doubtful; see the notes after them.", "values": {"host_band_gap_eV": 3.55, "stable_charges": [0, -1], "further_charges_may_be_stable": true, "transition_levels": [{"charges": "0/-1", "above_valence_band_eV": 2.07, "below_conduction_band_eV": 1.48}]}, "structure": {"cell": {"a": 9.788, "b": 10.547, "c": 7.909, "beta": 102.94}, "sites": [["Cu", "4e", 0.0642, 0.1213, 0.0348], ["C", "4e", 0.0485, 0.5316, 0.9493], ["C", "4e", 0.2384, 0.1262, 0.4576], ["C", "4e", 0.295, 0.5443, 0.1259], ["C", "4e", 0.4098, 0.0313, 0.6495], ["C", "4e", 0.4634, 0.2432, 0.5334], ["N", "4e", 0.1905, 0.0152, 0.5072], ["N", "4e", 0.3733, 0.1358, 0.5443], ["H", "4e", 0.0135, 0.5117, 0.8108], ["H", "4e", 0.0518, 0.634, 0.9702], ["H", "4e", 0.2768, 0.634, 0.182], ["H", "4e", 0.4188, 0.171, 0.0765], ["H", "4e", 0.4331, 0.7234, 0.8864], ["H", "4e", 0.4719, 0.243, 0.8996], ["H", "4e", 0.5136, 0.0214, 0.7307], ["Se", "4e", 0.1381, 0.2454, 0.3057], ["I", "4e", 0.209, 0.591, 0.5619]], "relaxed_in": "r²SCAN+rVV10", "starting_structure": "a measured one from the Crystallography Open Database"}, "ground_state": {"method": "r²SCAN+rVV10", "program": "our DFT code", "energy_above_hull_meV_per_atom": 210, "magnetic_order": "none"}, "notes_on_the_results": {"notes": ["Charges from +3 to −1 were calculated, in a supercell of 136 atoms whose images lie 11.1 Å apart. There, at one mean-value k-point, away from Γ, VASP relaxed ten defect structures with PBEsol, and then, with r²SCAN+rVV10, the best at each charge that the defect held. A relaxation stops, often at its first step in the second functional, once it is predicted to gain under 4 meV more in the first or 8 meV in the second, and that gain is counted. One that runs out of steps may have up to 50 meV left. The size correction (after Kumagai and Oba) uses a static permittivity of 4.5 to 5.1 by axis. Of two sites it is on the one that is lowest at a charge of +1, by 0.01 eV in PBEsol. Its other charges were started only there, and on another site its levels may differ. Of the seven sites that H has, only three were calculated.", "VASP then ran HSE06 on two of the defect's structures and on the perfect cell, with the atoms held. Those are the states that were stable in r²SCAN or might become so, and the hybrid hasn't tested any other charge. The valence-band top is the perfect cell's highest level, moved by r²SCAN's step from its k-point to the true top, and the gap of 3.5 eV is HSE06's by our DFT code. These values leave out spin–orbit coupling, which narrows the ground state's gap by 0.08 eV.", "As the Fermi level rises through the gap, the defect's charge goes from 0 to −1. (0/−1) lies 2.07 eV above the valence-band top and 1.48 eV below the conduction-band bottom. No positive state was found to be stable in the gap.", "Counting from the valence-band top, the study from r²SCAN+rVV10's energies, in the same gap, has (0/−1) at 2.02 eV.", "At a charge of 0, with one unpaired electron and 65% of the atoms' spin on one C, one H atom nearby moves 1.0 Å, to lie between two empty sites, and then has 1 C at 1.08 Å. At a charge of −1, one H atom nearby moves 1.0 Å, to lie between two empty sites, and then has 1 C at 1.09 Å.", "It didn't settle on every site, so a lower one may have been missed.", "The study in r²SCAN has this doubt. The charge +1 would be stable if its energy weren't taken to move with the valence-band top from r²SCAN to HSE06. In our runs HSE06 gave about two thirds of such defects a positive charge, so any level near that band may be wrong, and +1 may be stable.", "HSE06 often makes so wide a gap too narrow, by a few tenths of an eV or, in the widest, by over 2 eV, so levels may lie further from one edge or both than is given, and one just inside the true gap may be missed."], "on_the_method": {"known_error": "This sort of defect wasn't checked systematically, but donors' levels deeper than 0.1 eV were 0.3 eV from measured ones on average, and anion vacancies' 0.5 eV."}}, "run_times": {"this_property": ["Our DFT code, r²SCAN single point, 2 runs (68 atoms): 11 s (12 k-points) and 23 s (48 k-points) on 16 vCPUs (AMD EPYC).", "Our DFT code, r²SCAN single point with band energies, 4 runs (68 atoms): from 15 s (12 k-points, bands at 17 k-points) to 41 s (12 k-points, bands at 63 k-points) on 16 vCPUs (AMD EPYC), summing to 98 s.", "Our DFT code, HSE06 single point with band energies (68 atoms, 12 k-points, bands at 2 k-points): 5.5 min on 32 vCPUs (AMD EPYC).", "Our DFT code, r²SCAN DFPT Γ-point phonons, permittivity and Born charges with their ground state (68 atoms, 24 k-points, further k-points of its own for the field's response): 7.0 min on 16 vCPUs (AMD EPYC).", "pydefect, finite-size charge corrections, 9 runs: 2 to 3 s each on 4 vCPUs, summing to 21 s.", "Its runs, timed or not, include those on the perfect crystal, and the semilocal search for the defect's structures."]}}